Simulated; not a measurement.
{"series": "Decomposition of M((CH3)3CN)2(N(CH3)2)2 in the gas", "what_changes": "the metal M", "about": "These values are gathered from the members' own records, and the series may have further members that aren't given here. A pair of members is compared in the methods that have both. The methods disagree on it if two put it in opposite orders, each by more than any stated margin, and it's otherwise too close to tell if one is within that margin. Signs are counted likewise. A percentage is null where the mean size is within the margin. Agreement between methods doesn't show that they're right.", "quantities": [{"quantity": "log10 of the forward rate per second of the first step of decomposition, or of a ceiling on it, at 300 °C", "methods_and_checks": ["Single points in Gaussian bases in the DFT code, on PBE0-D3(BJ) structures, for the single steps that a search with the learned potential OrbMol-v2 found likeliest. Saddles have transition-state theory's rates, and bonds that break without one a ceiling, from rejoining at every collision. The rates are for 10 Pa of the vapour in 100 Pa of N2, and are forward ones alone, so less is lost where the products rejoin. Surfaces, chains and routes of several steps aren't counted, and can be far faster. Against 5 measured rates of silanes' and aluminium alkyls' eliminations at high pressure, the rates were off by a mean factor of 18.1 in ωB97M-V, 19.8 in PBE0-D3(BJ) and 86.0 in r²SCAN-D4. As free-energy barriers, in ωB97M-V, 8 differences between them of over 0.2 eV (0.68 on average) were 29% off, and 100% had the right sign. So ωB97M-V missed our pass mark (tenfold, with differences under 50% off and 85% right in sign). No transition metal's rate was checked, nor the slowing at low pressure."], "members": [{"member": "Mo((CH3)3CN)2(N(CH3)2)2", "note": "In ωB97M-V at 300 °C the fastest is Mo((CH3)3CN)2(N(CH3)2)2 → Mo((CH3)3CN)2(CH3NCH2) + HN(CH3)2, which has the rate of its saddle. It's for single molecules, with no oligomer counted. Its own record has doubts.", "ωB97M-V": -2.9, "PBE0-D3(BJ)": -2.0, "r²SCAN-D4": -1.6, "ωB97M(2)": -3.0}, {"member": "W((CH3)3CN)2(N(CH3)2)2", "note": "In ωB97M-V at 300 °C the fastest is W((CH3)3CN)2(N(CH3)2)2 → W((CH3)3CN)2(CH3NCH2) + HN(CH3)2, which has only a ceiling. It's for single molecules, with no oligomer counted. Its own record has doubts.", "ωB97M-V": -5.3, "PBE0-D3(BJ)": -5.1, "r²SCAN-D4": -3.6, "ωB97M(2)": -5.3}], "agreement": {"margin": 0.5, "all methods": {"on_each_member's_sign": {"agree": 2, "disagree": 0}, "on_each_pair's_order": {"agree": 1, "disagree": 0}}, "PBE0-D3(BJ) against ωB97M-V": {"on_each_member's_sign": {"agree": 2, "disagree": 0}, "on_each_pair's_order": {"agree": 1, "disagree": 0}, "mean_difference": 0.55, "mean_absolute_difference_as_percent_of_the_mean_size": 13.4, "mean_absolute_difference_in_changes_between_members_as_percent_of_their_mean_size": 29.2}, "r²SCAN-D4 against ωB97M-V": {"on_each_member's_sign": {"agree": 2, "disagree": 0}, "on_each_pair's_order": {"agree": 1, "disagree": 0}, "mean_difference": 1.5, "mean_absolute_difference_as_percent_of_the_mean_size": 36.6, "mean_absolute_difference_in_changes_between_members_as_percent_of_their_mean_size": 16.7}, "ωB97M(2) against ωB97M-V": {"on_each_member's_sign": {"agree": 2, "disagree": 0}, "on_each_pair's_order": {"agree": 1, "disagree": 0}, "mean_difference": -0.05, "mean_absolute_difference_as_percent_of_the_mean_size": 1.2, "mean_absolute_difference_in_changes_between_members_as_percent_of_their_mean_size": 4.2}}}]}